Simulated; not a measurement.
{"material": "amorphous Ta₆₄La₃₆ oxide", "nominal_atomic_percent": {"La": 11.46, "O": 68.15, "Ta": 20.38}, "how_its_cells_were_made": "The learned potential PET-MAD-S 1.6 cooled 6 melts of about 100 atoms (starting temperature 4000 to 4400 K) at 88 to 97 K/ps, with its pressure corrected to DFT's, to 45% of their starting temperature, and then to 300 K in a few ps. VASP, in r²SCAN+rVV10 without spin, then relaxed each glass's atoms and volume at 0 K. Springs kept the hot anions from pairing. So fast a quench leaves more disorder than a real glass has, and the composition may really crystallise or unmix.", "cell": "Number 4 of 6. One cell's values scatter about the glass's.", "atoms_in_the_cell": {"La": 11, "O": 69, "Ta": 21}, "structure": {"method": "A learned potential's quench, last relaxed in r²SCAN+rVV10 by our DFT code.", "cubic_cell_side_angstrom": 11.407, "positions_angstrom": {"La": [[4.33, 0.42, 2.58], [11.32, 5.19, 5.32], [10.62, 3.62, 11.21], [9.52, 2.01, 3.06], [4.48, 10.02, 8.75], [8.04, 2.84, 8.25], [10.71, 9.04, 2.61], [3.04, 7.75, 3.44], [0.69, 8.4, 9.15], [1.98, 3.19, 2.85], [6.42, 8.58, 1.4]], "O": [[6.76, 9.47, 5.99], [10.37, 7.08, 4.6], [10.84, 5.44, 1.25], [7.09, 9.27, 8.66], [1.83, 2.75, 6.49], [4.27, 3.06, 1.51], [2.74, 8.91, 7.38], [8.87, 7.91, 6.99], [5.01, 7.74, 7.51], [6.08, 0.49, 1.01], [9.8, 7.73, 9.44], [7.3, 5.51, 3.07], [3.89, 4.87, 10.48], [4.3, 2.71, 7.11], [0.33, 2.34, 1.41], [9.45, 4.69, 6.97], [9.24, 5.09, 9.65], [3.21, 9.69, 4.7], [2.14, 3.05, 9.15], [11.24, 2.69, 4.7], [0.21, 9.55, 7.11], [2.2, 4.57, 4.67], [0.93, 0.2, 5.31], [0.59, 9.15, 4.67], [9.84, 4.52, 3.48], [2.04, 0.93, 2.78], [8.72, 0.62, 4.67], [2.77, 7.57, 0.78], [2.46, 9.61, 10.0], [4.21, 6.12, 5.47], [4.89, 9.32, 10.97], [8.2, 10.16, 0.0], [9.88, 10.38, 9.27], [2.43, 6.8, 8.78], [3.06, 4.99, 7.4], [5.61, 7.73, 3.56], [6.66, 4.15, 9.69], [5.9, 5.82, 0.41], [8.94, 7.51, 2.09], [7.28, 1.06, 9.71], [3.1, 0.02, 6.89], [9.92, 2.14, 9.6], [0.96, 5.34, 10.43], [8.79, 1.86, 0.77], [10.74, 11.36, 2.18], [7.08, 2.12, 6.38], [7.18, 2.63, 3.45], [1.06, 0.86, 8.12], [8.39, 4.81, 0.63], [0.91, 7.05, 2.68], [4.45, 5.53, 2.83], [11.07, 6.82, 7.28], [4.22, 9.52, 2.07], [2.92, 0.04, 0.56], [5.59, 4.19, 5.18], [7.59, 10.06, 2.83], [10.16, 1.32, 7.25], [6.92, 6.6, 5.71], [4.03, 2.46, 4.43], [4.06, 0.83, 9.26], [7.44, 6.48, 8.5], [9.29, 9.53, 4.97], [5.94, 0.31, 4.48], [0.33, 0.48, 10.78], [7.6, 7.62, 10.88], [1.35, 9.82, 1.55], [1.86, 7.11, 5.73], [0.12, 7.95, 0.11], [2.37, 4.98, 1.28]], "Ta": [[7.61, 10.58, 4.58], [6.87, 7.92, 7.03], [9.05, 5.67, 2.22], [7.35, 5.58, 10.54], [8.48, 9.02, 9.86], [0.97, 0.34, 1.3], [10.53, 8.45, 5.87], [3.67, 3.99, 5.72], [1.03, 6.56, 0.88], [1.94, 10.04, 5.95], [3.02, 1.62, 8.01], [6.11, 2.26, 4.84], [3.21, 7.0, 6.97], [5.9, 6.01, 4.19], [10.85, 0.6, 9.11], [7.61, 0.62, 0.04], [0.3, 1.66, 6.18], [9.38, 6.2, 8.07], [2.47, 4.88, 9.37], [3.14, 9.53, 0.38], [4.28, 4.81, 1.06]]}}, "density": {"method": "The volume that VASP's r²SCAN+rVV10 gave after the learned potential's quench.", "known_error": "It was 4% from the measured density (root mean square) in 45 oxide glasses and dense films.", "g_per_cm3": 7.2}, "thermal_conductivity": {"method": "Calculated by the harmonic theory of Allen and Feldman, in r²SCAN+rVV10 without spin, by our plane-wave PAW DFT code. That relaxed the cell's atoms again at its volume, to 0.003 eV/Å, and found its force constants by perturbation theory, at 500 eV and Γ. They were interpolated to 4×4×4 wavevectors, with the long-ranged forces of the Born charges. A mode's diffusivity sums its couplings to the others by the heat flux, and we gave that sum's delta function a Gaussian's standard deviation of 0.98 meV, which is four spacings of the lower half of the modes. The modes have Bose–Einstein statistics, and the structure is frozen at every temperature. Anharmonicity, the long free paths of sound waves, any electrons' heat and a film's interfaces are left out.", "known_error": "It usually reads low, and it failed its check on films. For about 55 bulk oxide glasses at room temperature, it gave a median 0.8 of the measured value, and 0.65 to 1.1 for eight in ten. About a quarter of those were measured as diffusivities, which we multiplied by our own heat capacities. For 19 oxide and nitride films the median was 0.8 too, but that range was 0.5 to 1.6, and it predicted the changes between one laboratory's films no better than assuming none. In–Zn and In–Ga–Zn oxides read 0.45 to 0.75, and no oxide of Hf or Zr could be checked. Other temperatures are nearly unchecked, and the cold values can be much lower still, as Si₃N₄'s was at 100 K.", "at_300_k_w_per_m_k": 0.674, "along_x_y_and_z_at_300_k_w_per_m_k": [0.643, 0.71, 0.668], "by_temperature_w_per_m_k": {"100 K": 0.38, "150 K": 0.493, "200 K": 0.573, "250 K": 0.632, "300 K": 0.674, "400 K": 0.728, "500 K": 0.758, "600 K": 0.777}}, "dielectric_response": {"method": "Perturbation theory in r²SCAN+rVV10 by our DFT code, on a shifted 2×2×2 mesh, with the ions' part from the harmonic modes at Γ. One soft mode can dominate that part in a cell.", "known_error": "These weren't themselves checked against measurements. In 356 oxide cells both constants were a median 2% above those of a method in VASP, whose static constant erred by about 25% against measured oxides. That one was 1.6 to 1.8 times too high for five of nine films with much La or Zr, and only 0.4 to 0.6 of the four highest measured constants, those of Nb₂O₅, SrTa₂O₆, LaLuO₃ and a bismuth borate.", "electronic_dielectric_constant": 4.1, "static_dielectric_constant": 30.1, "mean_born_charges_e": {"La": 4.38, "O": -2.42, "Ta": 5.66}}, "run_times": ["r²SCAN+rVV10 relaxation, perturbation theory with a field and Allen–Feldman sums in our DFT code (101 atoms): 689 s on 16 vCPUs (AMD EPYC)."]}